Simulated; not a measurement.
{"formula": "Sr2Mg", "space_group": "I4/mmm", "property": "optical response and colour of a metal", "method": {"name": "r²SCAN", "program": "dft", "known_error": "In our tests on 21 metals, its reflectance near 633 nm missed the measured one by 4 percentage points in the median, but by 19 to 28 in copper, TiN and AuAl₂, and in an earlier test by 38 in VN."}, "notes": ["The spectrum is that of independent particles, without local fields or spin–orbit coupling. The free electrons' damping isn't calculated, but taken as 0.1 eV. The transitions between bands are smeared by 0.1 eV, and their lifetimes, which would smooth peaks and dips, are left out.", "A reflectance is a flat surface's at normal incidence, and the colour is that of its mirror reflection in daylight. They and ε are means over polarisations. The film is free-standing and has that mean ε, and the sunlight is AM1.5G. The sphere is far smaller than the wavelength, and a value for a range is a mean over photon energy. The dip is the lowest clear local minimum from 390 to 750 nm, and its place is only rough.", "The lowest plasmon is taken as the first energy at which ε₁ rises through zero with an ε₂ under 2, or under 5 if that zero is sharp. The strongest peak of energy loss can lie far higher."], "caution": "The crystal's structure or ground state is in some doubt; see the notes after the results.", "values": {"unscreened_plasma_energy_of_free_electrons_eV": 3.87, "polarisation_of_plasmon_and_onset": "none, as they are those of the mean ε", "lowest_plasmon_eV": 7.97, "interband_onset_eV": null, "reflectance_percent": {"450 nm": 49, "550 nm": 61, "633 nm": 65, "650 nm": 67}, "permittivity_at_633_nm": {"ε1": -7.0, "ε2": 6.0}, "dip_in_reflectance": {"wavelength_nm": 420, "reflectance_percent": 40}, "interband_ε2": {"0.5 eV": 58, "0.75 eV": 25, "1 eV": 20, "1.25 eV": 17, "1.5 eV": 8.9, "2 eV": 5.7, "3 eV": 4.5, "5 eV": 1.3}, "plasmonic_quality_−ε1/ε2_at_633_nm": 1.2, "colour_CIELAB": {"L*": 82, "a*": 1, "b*": 12, "C*": 12}, "sunlight_absorbed_by_an_opaque_piece_percent": 33, "daylight_through_a_10_nm_film_percent": 58, "width_of_hyperbolic_range_eV": 0.0, "absorption_of_a_small_sphere_in_water_um2_per_um3": {"400 to 700 nm": 52, "700 to 1350 nm": 7.1}, "mean_interband_ε2_from_800_to_2500_nm": 22}, "structure": {"cell": {"a": 4.218, "c": 14.657}, "sites": [["Sr", "4e", 0, 0, 0.3586], ["Mg", "2a", 0, 0, 0]], "relaxed_in": "r²SCAN", "starting_structure": "a calculated one from the Materials Project"}, "ground_state": {"method": "r²SCAN", "program": "dft", "energy_above_hull_meV_per_atom": 29, "magnetic_order": "none"}, "notes_on_the_results": {"notes": ["With the transitions between bands, the lowest plasmon lies at 7.97 eV, where the mean ε₁ rises through zero and ε₂, with the free electrons' part, is 0.43. By axis, the lowest plasmons are: 7.95 eV across c and none under 8 eV along c.", "Up to 8 eV, the mean ε₂ of the transitions between bands has a local peak of 4.8 at 3.5 eV. It is already over 1 at 0.3 eV, the lowest energy that is looked at, so no onset is given. A clear window, in which it stays under 1 just above the plasmon, is looked for only where the plasmon lies under 5 eV.", "At 633 nm, depending on the polarisation, it reflects 68% across c and 61% along c, a contrast of 7 points.", "Between 0.5 and 5 eV, a small sphere of it in water absorbs with its most prominent peak at 4.08 eV, where its cross-section for each volume is 214 μm² per μm³ and ε is −3.3 + 1.2i for the polarisation that absorbs most. The sphere's plasmon needs ε₁ near −3.5 and a small ε₂.", "The remaining notes are on the crystal's structure and ground state.", "Learned potentials relaxed some other structures of this formula and put them higher, and DFT didn't calculate them, so one may still be lower."]}, "run_times": {"this_property": ["r²SCAN single point with independent-particle optics (3 atoms, 512 k-points, 61 bands, k·p interpolation between the k-points): 36 s on 4 vCPUs (AMD EPYC)."]}}